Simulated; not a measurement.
{"formula": "Ba3MgSn3", "space_group": "C2/m", "property": "Mössbauer parameters", "of": {"nucleus": "119Sn"}, "method": {"name": "r²SCAN", "program": "dft", "known_error": "In our tests its isomer shifts missed 27 measured ones by 0.12 mm/s on average, and its splittings were typically a quarter off, and too large for tin(II)."}, "notes": ["The parameters are for atoms at rest. Velocities are for the γ ray of 23.87 keV. The splitting has the sign of eQVzz, for the excited level's tabulated quadrupole moment Q of −132 mb (Stone, IAEA, INDC(NDS)-0833, 2021). A site's number counts its element's sites in the structure's order.", "The isomer shift is against CaSnO₃ or SnO₂, from the density at the nucleus by a straight line that is fitted to the measured shifts of 27 sites. How well it ranks similar crystals hasn't been tested.", "Spin–orbit coupling is left out, which can move the gradients at and beside Sn. In our tests it moved some heavy elements' by next to nothing, and Bi's in Bi₂Se₃ by over half."], "structure": {"cell": {"a": 12.547, "b": 5.281, "c": 16.691, "beta": 111.45}, "sites": [["Ba", "4i", 0.0284, 0, 0.3798], ["Ba", "4i", 0.095, 0, 0.9217], ["Ba", "4i", 0.2451, 0, 0.2251], ["Mg", "4i", 0.2598, 0, 0.5937], ["Sn", "4i", 0.371, 0, 0.4594], ["Sn", "4i", 0.3896, 0, 0.9238], ["Sn", "4i", 0.4513, 0, 0.7662]], "relaxed_in": "r²SCAN", "starting_structure": "a calculated one from the Alexandria database"}, "values": {"sites": {"Sn1": {"isomer_shift_mm_per_s": 1.92, "quadrupole_splitting_mm_per_s": -1.58, "Vzz_1e21_V_per_m2": 18.6, "asymmetry": 0.38, "Vzz_axis": "towards a neighbouring Sn"}, "Sn2": {"isomer_shift_mm_per_s": 2.01, "quadrupole_splitting_mm_per_s": 1.86, "Vzz_1e21_V_per_m2": -21.2, "asymmetry": 0.61, "Vzz_axis": "along b"}, "Sn3": {"isomer_shift_mm_per_s": 1.97, "quadrupole_splitting_mm_per_s": -1.55, "Vzz_1e21_V_per_m2": 17.3, "asymmetry": 0.72, "Vzz_axis": "towards a neighbouring Sn"}}, "mean_isomer_shift_mm_per_s": 1.97}, "ground_state": {"method": "r²SCAN", "program": "dft", "energy_above_hull_meV_per_atom": 33, "magnetic_order": "none"}, "notes_on_the_results": {"notes": ["By Löwdin's projections, Sn1's valence shell holds 1.49 s and 3.42 p electrons, of which the p orbital along the axis of Vzz holds 0.91 electrons, and the two across it 1.25 each on average; Sn2's valence shell holds 1.39 s and 2.94 p electrons, of which the p orbital along the axis of Vzz holds 1.17 electrons, and the two across it 0.88 each on average; Sn3's valence shell holds 1.43 s and 3.23 p electrons, of which the p orbital along the axis of Vzz holds 0.87 electrons, and the two across it 1.18 each on average. These counts move charge from anions to cations, so they compare only between sites with like neighbours, and to about 0.03 electron. In our tests such counts followed large changes of a gradient, but not always those of about 10%. In a few test crystals an s electron was worth about +3.6 mm/s of shift, and a p electron −0.4."]}, "run_times": {"this_property": ["r²SCAN single point with electric field gradients, 2 runs (14 atoms): 18 s (200 k-points) and 27 s (400 k-points) on 16 vCPUs (AMD EPYC).", "r²SCAN single point (14 atoms, 200 k-points): 29 s on 16 vCPUs (AMD EPYC).", "Together these used 20 vCPU-minutes."]}}